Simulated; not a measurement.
{"material": "Hf₃Si₂ on Ga₂AsSb(110)", "family": "semiconductors under one contact", "design": {"semiconductor": "Ga2AsSb", "face": "(110)", "contact": "Hf3Si2"}, "name": "Hf₃Si₂ on Ga₂AsSb(110)", "semiconductor": "Ga2AsSb", "semiconductor_face": "(110)", "contact": "Hf3Si2", "contact_structure": "U₃Si₂ type", "contact_space_group": "P4/mbm", "spin": "none, so any magnetic order is left out", "terminating_element": null, "segregated_element": null, "method": "Periodic cells of alternating semiconductor and contact, each with two interfaces and its own orientation of the contact, which takes the strain. The learned potential PET-MAD chose each cell's endings and arrangement. Our DFT code then relaxed all but the semiconductor's middle in r²SCAN (PAW, 480 eV). A barrier joins r²SCAN's Fermi level to the bulk's HSE06 band edges through the electrostatic potential in that middle, with spin–orbit coupling in the valence edge. It and the interface energy are means of the cell's two interfaces. The interface energy is against the bulk semiconductor and the strained contact, whose strain energy is the learned potential's, at the chemical potentials given, which are in the middle of any range that is left free, and against the pure element for any added atoms. That with no reservoir has each cell at the potentials that favour it least, of those that the two crystals allow with the difference between the two mixed elements held as given. A relaxation has settled once its forces are under 0.12 eV/Å and the next step promises under 0.03 eV, or once they are under 0.35 eV/Å and two steps have gained under 0.03 eV.", "check_against_measurements": {"summary": "The calculated electron barriers were compared with 84 published values, for cleanly laid metals and a few silicides on 16 semiconductors, and their difference between two semiconductors under one contact was 0.42 eV off (root mean square), or 0.38 eV without two partly finished cases. Diamond, SiC, GaN and ZnO were then set aside, as their barriers had been 0.6 to 1.2 eV off in separate checks of changing the contact, and on the other eleven it was 0.30 eV off, against 0.58 eV for predicting none, with barriers that were 0.16 eV too low on average, and nearly 0.4 eV on ZnS, ZnTe and CdTe. The difference between two contacts on one III–V crystal was worse than predicting none, and so was that between two nitrides or other such compounds on Si or Ge. On Ge, counting a later comparison, six of the seven contacts that were calculated under 0.35 eV measure 0.49 to 0.60. The ordered alloys, InAs, GaSb, AlSb, AlP, BP, BAs, BeTe, CdSe, the polar faces of CdS, compound contacts on any of these but Si and Ge, hole barriers, interface energies and the effect of changing the face are unchecked.", "properties": {"electron barrier": {"bar": "missed, with an error in a change of 0.42 eV, against a bar of 0.40 and 1.50 for predicting no change, once two partly finished cases are counted", "least_change_taken_as_resolved": "0.45 eV"}}, "failed": {"a barrier's change between two contacts on one III–V crystal": "an error in a change of 0.22 eV, against a bar of 0.40 and 0.17 for predicting no change", "a barrier's change between two nitrides or other such compounds on Si or Ge": "an error in a change of 0.36 eV, against a bar of 0.40 and 0.26 for predicting no change"}}, "notes": ["arsenic's chemical potential is against its layers as r²SCAN relaxed them, which lie much further apart than in grey arsenic", "every interface is clean and at 0 K; the search lets the outer 3 to 4 Å of each crystal mix, which for a reactive metal can take up most or all of the contact, as that may be only 11 Å thick", "the search is short and can miss the lowest arrangement, and the barriers have no image lowering or band bending", "the k-mesh is shifted to leave out the zone's centre, so states at a band's very edge aren't sampled; a negative barrier means that the Fermi level lies in the band, and its size is rough", "VASP supplied the band edges' small steps from the k-mesh to the true extrema, and the spin–orbit shift", "the two mixed elements' chemical potentials differ as the energies of formation of GaAs and GaSb do, or as nearly as the contact allows", "Ga₂AsSb is an ordered crystal, which stands for the alloy with equal parts", "a parent compound's calculated gap is 0.2 to 0.4 eV too narrow, so this crystal's is probably narrower than the real alloy's"], "caution": "Some of these results are doubtful; see the notes after them.", "electron_barrier_eV": 0.1, "hole_barrier_eV": 0.32, "hse06_band_gap_eV": 0.41, "interface_energy_J_per_m2": 0.73, "interface_energy_with_no_reservoir_J_per_m2": 1.28, "values_are": "means over the cells", "cells_without_a_result": 0, "barrier_standard_error_eV": 0.1, "barrier_standard_error_is": "from the 0.14 eV by which such a contact's cells usually scatter", "chemical_potentials_against_the_elements_eV": {"Ga": -0.2, "As": -0.63, "Sb": -0.2, "Hf": -0.7, "Si": -1.05}, "cells": [{"contact_face": "(110)", "contact_strains_percent": [3.3, -1.2], "area_angstrom2": 74.0, "formula": "As19Ga36Hf30Sb18Si16", "electron_barrier_eV": 0.13, "hole_barrier_eV": 0.29, "interface_energy_J_per_m2": 0.78, "rough_electron_barriers_at_the_semiconductors_upper_and_lower_faces_from_the_field_in_its_middle_eV": [0.01, 0.24], "k_mesh": [4, 4, 1], "largest_force_eV_per_angstrom": 0.112, "relaxation_settled": true, "thickest_mixed_layer_angstrom": 1.0, "contact_atoms": 46, "contact_atoms_over_3.6_angstrom_from_the_semiconductors": 26, "structure_from_the_learned_potential": {"lattice_angstrom": [[4.176, 5.905, 0.0], [-8.351, 5.905, 0.0], [-2.713, 3.361, 36.289]], "species": ["Hf", "Hf", "Hf", "Si", "Hf", "Si", "Si", "Si", "Si", "Si", "Hf", "Hf", "Hf", "Hf", "Hf", "Hf", "Hf", "Hf", "Ga", "Sb", "Ga", "Sb", "As", "Ga", "Ga", "Sb", "Ga", "As", "As", "Ga", "As", "Ga", "Ga", "Ga", "Sb", "Ga", "Sb", "Sb", "As", "Ga", "As", "Ga", "As", "Ga", "Ga", "Sb", "Ga", "Sb", "Ga", "Sb", "As", "Ga", "As", "Ga", "As", "Ga", "Ga", "Sb", "Ga", "Sb", "Ga", "Sb", "As", "Ga", "As", "Ga", "As", "Ga", "Ga", "Sb", "Ga", "Sb", "Ga", "Sb", "As", "As", "As", "Ga", "Ga", "Ga", "Ga", "Ga", "Ga", "Sb", "Sb", "Sb", "As", "As", "As", "Hf", "Ga", "Hf", "Hf", "Hf", "Ga", "Hf", "Hf", "Si", "Si", "Si", "Si", "Si", "Hf", "Hf", "Hf", "Si", "Hf", "Si", "Si", "Hf", "Hf", "Hf", "Hf", "Hf", "Hf", "Hf", "Hf", "Si", "Si"], "cartesian_positions_angstrom": [[-5.218, 4.291, -16.471], [-3.136, 7.257, -16.46], [-6.006, 9.285, -16.443], [-2.458, 4.602, -16.452], [-8.112, 6.344, -16.433], [-0.372, 3.127, -16.412], [1.668, 6.036, -16.408], [-0.402, 7.496, -16.413], [-5.615, 6.793, -15.266], [-3.534, 9.737, -15.252], [-2.477, 2.365, -14.851], [-0.422, 5.306, -14.652], [-3.581, 5.284, -14.063], [2.734, 5.322, -13.951], [-1.37, 8.323, -13.968], [0.675, 2.381, -13.93], [-6.66, 5.313, -13.35], [-4.564, 8.243, -13.315], [-1.51, 3.592, -12.493], [1.05, 7.279, -12.232], [0.988, 4.448, -11.891], [-1.92, 6.238, -11.892], [-2.66, 9.075, -11.665], [-4.577, 5.437, -11.481], [-4.568, 10.97, -11.415], [-6.611, 7.386, -11.294], [-2.031, 3.158, -9.849], [0.11, 4.455, -9.448], [-4.175, 4.445, -9.304], [-2.142, 9.12, -9.277], [-4.318, 10.31, -9.08], [-6.34, 8.889, -9.107], [0.104, 5.841, -7.344], [-4.13, 5.806, -7.259], [2.069, 7.566, -7.503], [-4.325, 11.81, -7.178], [-2.049, 7.358, -7.35], [-6.284, 7.247, -7.161], [-4.176, 4.429, -5.22], [-2.088, 8.96, -5.22], [-4.176, 10.334, -5.22], [2.088, 3.055, -5.22], [0.0, 4.429, -5.22], [-2.088, 3.055, -5.22], [-4.176, 5.803, -3.132], [-2.088, 7.381, -3.132], [-4.176, 11.708, -3.132], [-6.264, 7.381, -3.132], [0.0, 5.803, -3.132], [2.088, 7.381, -3.132], [-4.176, 4.429, -1.044], [-2.088, 8.96, -1.044], [-4.176, 10.334, -1.044], [2.088, 3.055, -1.044], [0.0, 4.429, -1.044], [-2.088, 3.055, -1.044], [-4.176, 5.803, 1.044], [-2.088, 7.381, 1.044], [-4.176, 11.708, 1.044], [-6.264, 7.381, 1.044], [0.0, 5.803, 1.044], [2.088, 7.381, 1.044], [-4.176, 4.429, 3.132], [-2.088, 8.96, 3.132], [-4.176, 10.334, 3.132], [2.088, 3.055, 3.132], [0.0, 4.429, 3.132], [-2.088, 3.055, 3.132], [-4.176, 5.803, 5.22], [-2.088, 7.381, 5.22], [-4.176, 11.708, 5.22], [-6.264, 7.381, 5.22], [0.0, 5.803, 5.22], [2.088, 7.381, 5.22], [-4.142, 4.422, 7.195], [-0.027, 4.373, 7.257], [-4.181, 10.324, 7.276], [-6.277, 8.968, 7.312], [-2.049, 9.003, 7.317], [-2.106, 2.947, 7.457], [-4.148, 6.056, 9.002], [-4.264, 11.809, 9.227], [0.098, 5.767, 9.266], [-1.96, 7.463, 9.492], [-6.306, 7.505, 9.584], [2.043, 7.491, 9.811], [-3.64, 4.446, 10.722], [0.032, 4.288, 11.278], [-4.501, 10.44, 11.299], [-5.72, 5.607, 11.835], [-2.937, 8.615, 12.021], [-2.076, 5.812, 12.355], [-6.29, 8.664, 12.347], [-0.132, 8.58, 12.452], [0.091, 0.585, 12.718], [-1.182, 2.882, 13.236], [1.179, 5.77, 13.226], [-4.262, 7.14, 13.588], [-1.989, 10.048, 13.898], [1.058, 3.508, 14.837], [-0.997, 5.012, 14.876], [1.035, 7.939, 14.921], [-3.73, 4.705, 14.936], [-4.544, 9.696, 14.936], [-1.693, 7.625, 14.982], [3.153, 6.49, 14.998], [-6.615, 6.708, 14.997], [-2.045, 10.151, 16.239], [-4.173, 7.202, 16.147], [-1.028, 2.798, 16.588], [1.057, 5.723, 16.595], [-4.157, 11.609, 17.39], [-6.24, 8.695, 17.357], [0.03, 8.674, 17.4], [-2.071, 5.726, 17.38], [-5.187, 5.735, 18.187], [-3.108, 8.661, 18.166], [2.11, 7.21, 18.604], [0.015, 4.254, 18.602]]}, "structure_relaxed_in_r2scan": {"lattice_angstrom": [[4.176, 5.905, 0.0], [-8.351, 5.905, 0.0], [-2.691, 3.36, 36.298]], "species": ["Hf", "Hf", "Hf", "Si", "Hf", "Si", "Si", "Si", "Si", "Si", "Hf", "Hf", "Hf", "Hf", "Hf", "Hf", "Hf", "Hf", "Ga", "Sb", "Ga", "Sb", "As", "Ga", "Ga", "Sb", "Ga", "As", "As", "Ga", "As", "Ga", "Ga", "Ga", "Sb", "Ga", "Sb", "Sb", "As", "Ga", "As", "Ga", "As", "Ga", "Ga", "Sb", "Ga", "Sb", "Ga", "Sb", "As", "Ga", "As", "Ga", "As", "Ga", "Ga", "Sb", "Ga", "Sb", "Ga", "Sb", "As", "Ga", "As", "Ga", "As", "Ga", "Ga", "Sb", "Ga", "Sb", "Ga", "Sb", "As", "As", "As", "Ga", "Ga", "Ga", "Ga", "Ga", "Ga", "Sb", "Sb", "Sb", "As", "As", "As", "Hf", "Ga", "Hf", "Hf", "Hf", "Ga", "Hf", "Hf", "Si", "Si", "Si", "Si", "Si", "Hf", "Hf", "Hf", "Si", "Hf", "Si", "Si", "Hf", "Hf", "Hf", "Hf", "Hf", "Hf", "Hf", "Hf", "Si", "Si"], "cartesian_positions_angstrom": [[-5.215, 4.29, -16.442], [-3.146, 7.261, -16.451], [-5.992, 9.278, -16.44], [-2.454, 4.594, -16.435], [-8.107, 6.346, -16.411], [-0.374, 3.129, -16.421], [1.676, 6.037, -16.41], [-0.398, 7.5, -16.418], [-5.596, 6.795, -15.256], [-3.546, 9.722, -15.242], [-2.474, 2.37, -14.842], [-0.418, 5.316, -14.626], [-3.595, 5.268, -14.047], [2.745, 5.293, -13.952], [-1.386, 8.312, -13.981], [0.679, 2.407, -13.953], [-6.657, 5.318, -13.358], [-4.558, 8.211, -13.245], [-1.485, 3.586, -12.518], [1.04, 7.27, -12.258], [1.036, 4.399, -11.926], [-1.942, 6.228, -11.878], [-2.654, 9.095, -11.638], [-4.633, 5.46, -11.454], [-4.523, 11.046, -11.402], [-6.644, 7.39, -11.265], [-2.02, 3.163, -9.901], [0.138, 4.455, -9.453], [-4.181, 4.423, -9.296], [-2.148, 9.109, -9.252], [-4.325, 10.312, -9.072], [-6.335, 8.892, -9.062], [0.119, 5.838, -7.344], [-4.124, 5.792, -7.261], [2.07, 7.586, -7.509], [-4.335, 11.816, -7.168], [-2.047, 7.343, -7.336], [-6.278, 7.227, -7.146], [-4.176, 4.429, -5.22], [-2.088, 8.96, -5.22], [-4.176, 10.334, -5.22], [2.088, 3.055, -5.22], [0.0, 4.429, -5.22], [-2.088, 3.055, -5.22], [-4.176, 5.803, -3.132], [-2.088, 7.381, -3.132], [-4.176, 11.708, -3.132], [-6.264, 7.381, -3.132], [0.0, 5.803, -3.132], [2.088, 7.381, -3.132], [-4.176, 4.429, -1.044], [-2.088, 8.96, -1.044], [-4.176, 10.334, -1.044], [2.088, 3.055, -1.044], [0.0, 4.429, -1.044], [-2.088, 3.055, -1.044], [-4.176, 5.803, 1.044], [-2.088, 7.381, 1.044], [-4.176, 11.708, 1.044], [-6.264, 7.381, 1.044], [0.0, 5.803, 1.044], [2.088, 7.381, 1.044], [-4.176, 4.429, 3.132], [-2.088, 8.96, 3.132], [-4.176, 10.334, 3.132], [2.088, 3.055, 3.132], [0.0, 4.429, 3.132], [-2.088, 3.055, 3.132], [-4.176, 5.803, 5.22], [-2.088, 7.381, 5.22], [-4.176, 11.708, 5.22], [-6.264, 7.381, 5.22], [0.0, 5.803, 5.22], [2.088, 7.381, 5.22], [-4.159, 4.411, 7.167], [-0.044, 4.376, 7.246], [-4.199, 10.329, 7.277], [-6.297, 8.971, 7.301], [-2.066, 9.005, 7.328], [-2.119, 2.947, 7.47], [-4.197, 6.064, 8.956], [-4.298, 11.798, 9.255], [0.041, 5.776, 9.265], [-2.021, 7.459, 9.496], [-6.35, 7.517, 9.566], [1.98, 7.502, 9.843], [-3.716, 4.509, 10.71], [0.019, 4.297, 11.287], [-4.45, 10.37, 11.322], [-5.865, 5.558, 11.776], [-2.818, 8.566, 12.134], [-2.055, 5.773, 12.339], [-6.327, 8.629, 12.343], [-0.011, 8.581, 12.438], [-0.002, 0.539, 12.726], [-1.128, 2.87, 13.275], [1.223, 5.754, 13.221], [-4.271, 7.107, 13.57], [-1.912, 10.048, 13.91], [1.092, 3.508, 14.86], [-0.955, 5.013, 14.877], [1.048, 7.923, 14.931], [-3.686, 4.698, 14.935], [-4.518, 9.702, 14.903], [-1.677, 7.624, 14.943], [3.18, 6.479, 15.024], [-6.603, 6.722, 14.97], [-2.01, 10.14, 16.235], [-4.136, 7.208, 16.13], [-1.002, 2.783, 16.582], [1.09, 5.734, 16.601], [-4.123, 11.6, 17.397], [-6.203, 8.696, 17.366], [0.058, 8.672, 17.411], [-2.035, 5.728, 17.38], [-5.158, 5.73, 18.186], [-3.09, 8.669, 18.177], [2.14, 7.208, 18.609], [0.044, 4.244, 18.599]]}}, {"contact_face": "(100)", "contact_strains_percent": [3.3, -6.8], "area_angstrom2": 74.0, "formula": "As19Ga35Hf42Sb18Si23", "electron_barrier_eV": 0.07, "hole_barrier_eV": 0.35, "interface_energy_J_per_m2": 0.68, "rough_electron_barriers_at_the_semiconductors_upper_and_lower_faces_from_the_field_in_its_middle_eV": [0.22, -0.09], "k_mesh": [4, 4, 1], "largest_force_eV_per_angstrom": 0.093, "relaxation_settled": true, "thickest_mixed_layer_angstrom": 1.5, "contact_atoms": 65, "contact_atoms_over_3.6_angstrom_from_the_semiconductors": 40, "structure_from_the_learned_potential": {"lattice_angstrom": [[4.176, 5.905, 0.0], [-8.351, 5.905, 0.0], [-4.131, 0.112, 40.286]], "species": ["Si", "Si", "Si", "Hf", "Hf", "Hf", "Si", "Si", "Si", "Hf", "Hf", "Hf", "Hf", "Hf", "Hf", "Ga", "Ga", "Sb", "Sb", "Sb", "As", "Ga", "As", "Ga", "Ga", "As", "Ga", "Ga", "Ga", "Sb", "Sb", "Sb", "As", "Ga", "As", "Ga", "As", "Ga", "Ga", "Sb", "Ga", "Sb", "Ga", "Sb", "As", "Ga", "As", "Ga", "As", "Ga", "Ga", "Sb", "Ga", "Sb", "Ga", "Sb", "As", "Ga", "As", "Ga", "As", "Ga", "Ga", "Sb", "Ga", "Sb", "Ga", "Sb", "As", "As", "As", "Ga", "Ga", "Ga", "Ga", "Sb", "Ga", "Ga", "Sb", "Sb", "As", "Ga", "As", "As", "Ga", "As", "Hf", "Hf", "Hf", "Hf", "Hf", "Hf", "Ga", "Si", "Si", "Hf", "Hf", "Hf", "Si", "Si", "Si", "Hf", "Hf", "Hf", "Hf", "Hf", "Hf", "Si", "Si", "Si", "Hf", "Hf", "Hf", "Si", "Si", "Si", "Hf", "Hf", "Hf", "Hf", "Hf", "Hf", "Si", "Si", "Si", "Hf", "Hf", "Hf", "Si", "Si", "Si", "Hf", "Hf", "Hf", "Hf", "Hf", "Hf"], "cartesian_positions_angstrom": [[-4.166, 4.916, -15.559], [-1.403, 2.949, -15.543], [-6.958, 6.881, -15.523], [-1.558, 8.57, -14.646], [1.179, 6.622, -14.619], [-4.36, 10.563, -14.541], [-3.065, 6.392, -13.937], [-5.926, 8.402, -13.91], [-0.366, 4.413, -13.774], [-2.981, 3.664, -13.468], [-0.234, 1.698, -13.483], [-5.675, 5.692, -13.452], [-3.831, 8.278, -12.296], [-0.958, 6.456, -12.212], [1.78, 4.565, -12.239], [-1.257, 9.273, -11.986], [-3.777, 11.104, -11.818], [1.763, 7.425, -11.542], [-3.558, 5.548, -11.231], [-6.641, 7.616, -11.315], [-0.131, 4.655, -9.662], [-2.139, 8.788, -9.617], [-4.181, 10.366, -9.433], [-2.027, 3.044, -9.354], [1.965, 3.316, -9.235], [-4.204, 4.256, -9.045], [-0.009, 5.785, -7.372], [-4.152, 11.709, -7.286], [-4.16, 5.859, -7.21], [-2.075, 7.394, -7.367], [-6.271, 7.419, -7.322], [2.11, 7.339, -7.308], [-4.176, 4.429, -5.22], [-2.088, 8.96, -5.22], [-4.176, 10.334, -5.22], [2.088, 3.055, -5.22], [0.0, 4.429, -5.22], [-2.088, 3.055, -5.22], [-4.176, 5.803, -3.132], [-2.088, 7.381, -3.132], [-4.176, 11.708, -3.132], [-6.264, 7.381, -3.132], [0.0, 5.803, -3.132], [2.088, 7.381, -3.132], [-4.176, 4.429, -1.044], [-2.088, 8.96, -1.044], [-4.176, 10.334, -1.044], [2.088, 3.055, -1.044], [0.0, 4.429, -1.044], [-2.088, 3.055, -1.044], [-4.176, 5.803, 1.044], [-2.088, 7.381, 1.044], [-4.176, 11.708, 1.044], [-6.264, 7.381, 1.044], [0.0, 5.803, 1.044], [2.088, 7.381, 1.044], [-4.176, 4.429, 3.132], [-2.088, 8.96, 3.132], [-4.176, 10.334, 3.132], [2.088, 3.055, 3.132], [0.0, 4.429, 3.132], [-2.088, 3.055, 3.132], [-4.176, 5.803, 5.22], [-2.088, 7.381, 5.22], [-4.176, 11.708, 5.22], [-6.264, 7.381, 5.22], [0.0, 5.803, 5.22], [2.088, 7.381, 5.22], [-4.164, 10.229, 7.122], [0.008, 4.451, 7.307], [-4.171, 4.437, 7.37], [-6.268, 8.962, 7.281], [-2.103, 3.111, 7.313], [-2.037, 8.851, 7.467], [-4.307, 11.8, 8.927], [-6.305, 7.259, 9.252], [-0.06, 5.865, 9.352], [-4.142, 5.743, 9.533], [2.055, 7.534, 9.524], [-2.12, 7.496, 9.832], [-4.629, 10.198, 10.683], [-5.353, 8.098, 11.553], [-0.044, 4.869, 11.689], [-4.356, 4.511, 11.936], [-1.734, 2.453, 12.108], [-7.452, 6.554, 12.405], [-2.807, 9.807, 12.487], [-0.236, 7.581, 12.476], [2.507, 5.526, 12.688], [-2.22, 4.782, 13.634], [0.606, 2.89, 13.753], [-5.065, 6.593, 13.756], [-2.41, 7.537, 13.985], [-5.063, 9.385, 14.12], [0.344, 5.603, 14.25], [-2.263, 1.867, 14.856], [-4.97, 3.771, 14.922], [-3.622, 11.618, 15.0], [-3.405, 5.985, 15.802], [-0.68, 4.074, 15.826], [-6.217, 7.97, 15.832], [-3.591, 8.712, 16.257], [1.99, 4.79, 16.192], [-0.818, 6.804, 16.271], [-5.666, 5.787, 17.27], [-0.118, 1.859, 17.263], [-2.9, 3.806, 17.286], [-4.12, 10.942, 17.651], [1.458, 6.998, 17.632], [-1.339, 8.996, 17.649], [-5.713, 8.709, 18.517], [-0.131, 4.765, 18.516], [-2.92, 6.733, 18.521], [-7.278, 6.481, 19.385], [-1.709, 2.535, 19.39], [-4.495, 4.507, 19.394], [-2.942, 9.662, 19.76], [2.629, 5.727, 19.757], [-0.15, 7.69, 19.746], [-5.026, 6.706, 20.835], [0.532, 2.77, 20.844], [-2.243, 4.734, 20.836], [-5.197, 9.43, 21.193], [0.374, 5.494, 21.201], [-2.398, 7.457, 21.194], [-7.792, 5.756, 22.06], [-2.231, 1.822, 22.076], [-5.0, 3.78, 22.067], [-6.205, 7.99, 22.936], [-0.648, 4.065, 22.962], [-3.411, 6.027, 22.942], [-3.598, 8.73, 23.299], [1.967, 4.797, 23.312], [-0.811, 6.76, 23.329], [-5.65, 5.776, 24.345], [-0.104, 1.86, 24.357], [-2.916, 3.839, 24.384]]}, "structure_relaxed_in_r2scan": {"lattice_angstrom": [[4.176, 5.905, 0.0], [-8.351, 5.905, 0.0], [-4.124, 0.145, 40.332]], "species": ["Si", "Si", "Si", "Hf", "Hf", "Hf", "Si", "Si", "Si", "Hf", "Hf", "Hf", "Hf", "Hf", "Hf", "Ga", "Ga", "Sb", "Sb", "Sb", "As", "Ga", "As", "Ga", "Ga", "As", "Ga", "Ga", "Ga", "Sb", "Sb", "Sb", "As", "Ga", "As", "Ga", "As", "Ga", "Ga", "Sb", "Ga", "Sb", "Ga", "Sb", "As", "Ga", "As", "Ga", "As", "Ga", "Ga", "Sb", "Ga", "Sb", "Ga", "Sb", "As", "Ga", "As", "Ga", "As", "Ga", "Ga", "Sb", "Ga", "Sb", "Ga", "Sb", "As", "As", "As", "Ga", "Ga", "Ga", "Ga", "Sb", "Ga", "Ga", "Sb", "Sb", "As", "Ga", "As", "As", "Ga", "As", "Hf", "Hf", "Hf", "Hf", "Hf", "Hf", "Ga", "Si", "Si", "Hf", "Hf", "Hf", "Si", "Si", "Si", "Hf", "Hf", "Hf", "Hf", "Hf", "Hf", "Si", "Si", "Si", "Hf", "Hf", "Hf", "Si", "Si", "Si", "Hf", "Hf", "Hf", "Hf", "Hf", "Hf", "Si", "Si", "Si", "Hf", "Hf", "Hf", "Si", "Si", "Si", "Hf", "Hf", "Hf", "Hf", "Hf", "Hf"], "cartesian_positions_angstrom": [[-4.163, 4.897, -15.585], [-1.392, 2.927, -15.576], [-6.955, 6.865, -15.568], [-1.558, 8.554, -14.692], [1.193, 6.601, -14.661], [-4.361, 10.542, -14.618], [-3.075, 6.36, -13.959], [-5.934, 8.36, -13.939], [-0.358, 4.382, -13.838], [-2.968, 3.626, -13.488], [-0.239, 1.664, -13.497], [-5.697, 5.648, -13.45], [-3.812, 8.308, -12.384], [-0.958, 6.408, -12.25], [1.807, 4.543, -12.308], [-1.218, 9.189, -12.0], [-3.828, 11.11, -11.861], [1.754, 7.399, -11.545], [-3.573, 5.531, -11.289], [-6.617, 7.631, -11.331], [-0.136, 4.653, -9.649], [-2.112, 8.853, -9.624], [-4.198, 10.35, -9.458], [-2.027, 3.026, -9.339], [1.942, 3.314, -9.202], [-4.173, 4.273, -9.018], [-0.017, 5.786, -7.364], [-4.152, 11.69, -7.297], [-4.136, 5.875, -7.197], [-2.061, 7.423, -7.384], [-6.271, 7.409, -7.305], [2.113, 7.328, -7.286], [-4.176, 4.429, -5.22], [-2.088, 8.96, -5.22], [-4.176, 10.334, -5.22], [2.088, 3.055, -5.22], [0.0, 4.429, -5.22], [-2.088, 3.055, -5.22], [-4.176, 5.803, -3.132], [-2.088, 7.381, -3.132], [-4.176, 11.708, -3.132], [-6.264, 7.381, -3.132], [0.0, 5.803, -3.132], [2.088, 7.381, -3.132], [-4.176, 4.429, -1.044], [-2.088, 8.96, -1.044], [-4.176, 10.334, -1.044], [2.088, 3.055, -1.044], [0.0, 4.429, -1.044], [-2.088, 3.055, -1.044], [-4.176, 5.803, 1.044], [-2.088, 7.381, 1.044], [-4.176, 11.708, 1.044], [-6.264, 7.381, 1.044], [0.0, 5.803, 1.044], [2.088, 7.381, 1.044], [-4.176, 4.429, 3.132], [-2.088, 8.96, 3.132], [-4.176, 10.334, 3.132], [2.088, 3.055, 3.132], [0.0, 4.429, 3.132], [-2.088, 3.055, 3.132], [-4.176, 5.803, 5.22], [-2.088, 7.381, 5.22], [-4.176, 11.708, 5.22], [-6.264, 7.381, 5.22], [0.0, 5.803, 5.22], [2.088, 7.381, 5.22], [-4.187, 10.227, 7.123], [-0.014, 4.432, 7.284], [-4.176, 4.416, 7.322], [-6.288, 8.956, 7.277], [-2.115, 3.084, 7.333], [-2.062, 8.859, 7.47], [-4.354, 11.758, 8.97], [-6.34, 7.199, 9.185], [-0.12, 5.809, 9.367], [-4.156, 5.695, 9.494], [1.996, 7.495, 9.562], [-2.131, 7.509, 9.834], [-4.69, 10.174, 10.715], [-5.169, 7.947, 11.394], [-0.023, 4.883, 11.742], [-4.364, 4.555, 11.906], [-1.71, 2.481, 12.128], [-7.419, 6.573, 12.383], [-2.79, 9.842, 12.502], [-0.202, 7.648, 12.46], [2.543, 5.59, 12.731], [-2.236, 4.77, 13.647], [0.603, 2.873, 13.749], [-5.044, 6.633, 13.713], [-2.398, 7.53, 14.001], [-5.059, 9.407, 14.126], [0.329, 5.627, 14.217], [-2.228, 1.869, 14.876], [-4.975, 3.798, 14.923], [-3.601, 11.648, 15.008], [-3.396, 6.027, 15.799], [-0.659, 4.082, 15.823], [-6.19, 8.006, 15.833], [-3.567, 8.751, 16.25], [1.999, 4.821, 16.179], [-0.808, 6.821, 16.256], [-5.648, 5.818, 17.266], [-0.1, 1.879, 17.264], [-2.88, 3.844, 17.272], [-4.118, 10.96, 17.65], [1.468, 7.024, 17.63], [-1.321, 9.009, 17.644], [-5.694, 8.727, 18.52], [-0.12, 4.787, 18.523], [-2.904, 6.76, 18.526], [-7.265, 6.505, 19.386], [-1.7, 2.56, 19.388], [-4.475, 4.528, 19.395], [-2.935, 9.673, 19.756], [2.635, 5.738, 19.759], [-0.148, 7.699, 19.751], [-5.02, 6.716, 20.846], [0.538, 2.782, 20.848], [-2.23, 4.752, 20.841], [-5.182, 9.452, 21.208], [0.39, 5.514, 21.211], [-2.387, 7.483, 21.204], [-7.778, 5.768, 22.073], [-2.222, 1.838, 22.084], [-4.988, 3.798, 22.073], [-6.2, 8.003, 22.956], [-0.631, 4.079, 22.974], [-3.402, 6.042, 22.956], [-3.578, 8.756, 23.317], [1.986, 4.82, 23.326], [-0.794, 6.787, 23.337], [-5.645, 5.786, 24.361], [-0.096, 1.867, 24.38], [-2.902, 3.845, 24.39]]}}], "notes_on_the_results": {"notes": ["at electron barriers under 0.19 eV the Fermi level is inside r²SCAN's own conduction band, whose electrons may hold the barrier up", "in 1 of its 2 cells the two crystals have mixed, so the interface isn't abrupt: the barrier there is that of the mixed layer found, and not of the contact's own crystal and face, and the interface energy includes the heat of that reaction, as far as this thin cell and short search let it go", "the search could add or remove atoms at the chemical potentials given, as if from a reservoir, and the interface energy includes what that gained; had the two crystals been their only source, with pure elements left over or the alloy's proportions shifted, the same cells would give 1.28 J/m², or less if those elements reacted in turn"]}, "run_times": ["structure search with the learned potential PET-MAD, 4 runs (119 to 177 atoms): 854 to 1,108 s each on 16 vCPUs (AMD EPYC).", "r²SCAN relaxation in our DFT code, 2 runs (119 to 137 atoms): 135 to 369 s each on 16 vCPUs (AMD EPYC).", "r²SCAN single point in our DFT code (119 atoms): 1,023 s on 16 vCPUs (AMD EPYC).", "r²SCAN single point in our DFT code (137 atoms): 468 s on 16 vCPUs (AMD EPYC)."]}